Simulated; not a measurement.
{"fragment": "I", "formula": "I", "covered_by": "CH3*, 6 in the cell, or 5.9 a nm²", "face": "Ru(0001)", "about": "Part of a network of reactions for the thermal atomic layer deposition of Ru on itself. The slab was cut from the crystal at rev-vdW-DF2's lattice (a = 2.711, c = 4.276 Å), and is 6.4 Å thick, with its lowest 50% of atoms held. In rev-vdW-DF2's tests of this slab with Cl, CO and an adatom, a finer k-mesh than the energies' moved an energy of adsorption by up to 0.01 eV (0.5%), a wider cell (where the site was the same) by 0.01 eV (0.6%), and more held layers by 0.07 eV (3.3%), where the percentages are of those energies' mean size.", "method": "Plane-wave PAW DFT in our DFT code. rev-vdW-DF2 made the structures and vibrations, from starts that learned potentials proposed, and r²SCAN+rVV10, optB88-vdW and RPBE are single points on those structures. optB88-vdW is close kin to rev-vdW-DF2, so their agreement shows little. RPBE has no dispersion, so it binds large fragments too weakly, to the slab and to each other. A star marks what is adsorbed. Energies are electronic, with no zero-point energy unless they say so. PET-MAD ran with D3 dispersion. The slab is Ru64, with its lowest 32 atoms held, in a cell of 1.02 nm² by 22.5 Å, with a dipole correction. Its k-mesh is 2×2 shifted for structures and 3×3 shifted for energies, which are extrapolated from a Gaussian smearing of 0.2 eV. Each energy had a search for lower electronic states. rev-vdW-DF2's also tested for a magnet, and the other methods have spin only where it found one. In a bond or a structure the slab's atoms are marked (s) and the layer's (l), and z is from the slab's highest atom under the layer alone. Atoms count as bonded within 1.22 times the sum of their covalent radii plus 0.1 Å, and hollows of different stacking aren't told apart. Wavenumbers are with the slab held still, so by the reduced mass the stretch of a bond to one of its atoms is too low, by up to about half where that atom is much the lighter. The layer is held still too, so the stretch of a heavy atom's bond to one of its light atoms can be several times too low. The layer's copies are spectators, and whatever the equation names is added to them. Every structure has that same count, which stay whole on the slab but are arranged anew, and its energy is taken against the layer alone, as its own search arranged it, which needn't be the lowest way. What is added can squeeze the spectators into the rest of a small cell, which can cost more than on a wide face at this coverage. Only a metal atom that is added, bare or in a complex, may bond to spectators, and not if one of its ligands is their like. Any other bond to one counts as another species, and so as another step. Whether such a layer would form, or last at a process's temperature, isn't tested here.", "the_layer_alone_in_rev-vdW-DF2": {"copies_by_their_bonds": {"C to 3 Ru": 4, "C to 2 Ru": 2}}, "known_errors": ["Against 9 binding energies of H, O and small molecules on Ru, Rh and Ir, derived from measurements, the mean absolute error was 0.33 eV (29% of the mean size) in rev-vdW-DF2, 0.49 (43%) in r²SCAN+rVV10, 0.33 (29%) in optB88-vdW and 0.29 (25%) in RPBE. In rev-vdW-DF2, all of them were too strong. RPBE's error is mostly that of NH₃ and two alkanes, which it binds too weakly or not at all. In rev-vdW-DF2, 7 differences between them of over 0.2 eV (0.61 on average) were 25% off, and 100% had the right sign. So rev-vdW-DF2 missed our pass mark (0.2 eV and 25%, with differences under 50% off and 85% right in sign). Trends between faces are barely tested. No measured case had a halogen, a precursor or a large ligand, or was on Mo or a compound.", "That check is of clean faces. Among spectators only two values were checked, water's binding among O on Ru and CO's barrier to burning among O on Rh (with 0.44 of a layer, against the measured 0.5), and the mean absolute error was 0.18 eV (20% of the mean size) in rev-vdW-DF2, 0.33 (37%) in r²SCAN+rVV10, 0.18 (21%) in optB88-vdW and 0.27 (30%) in RPBE. These are too few for a pass.", "A lower arrangement may exist. A fragment that is no step's reactant has seldom had such a start.", "Of 161 random states and tops on covered faces, a search twice as long from another seed found one lower by over 0.1 eV for 29 (18%), by 1.12 eV at most, and only a higher one for 25. It found one for 1 of the 2 that had none.", "In 14 random cases with no spin in the narrower cells, VASP's r²SCAN+rVV10 gave the saddles' heights over their two ends within 0.008 eV of this program's on average (1.0% of their mean size), and 0.04 eV at worst."], "search": "The learned potential PET-MAD relaxed 72 starts, and then 32 changes to the lowest. Another learned potential relaxed the lowest again. DFT relaxed 5 of the proposed structures.", "reaction": "I(g) → I*", "its_energy_eV": {"covered": {"rev-vdW-DF2": -3.42, "r²SCAN+rVV10": -3.54, "optB88-vdW": -3.52, "RPBE": -2.7, "range": "0.84 eV, 25% of their mean size (0.12 eV without RPBE)", "signs": "agree"}, "clean": {"rev-vdW-DF2": -3.7, "r²SCAN+rVV10": -3.9, "optB88-vdW": -3.61, "RPBE": -2.98}}, "rise_from_the_clean_face_eV": {"rev-vdW-DF2": 0.28, "r²SCAN+rVV10": 0.37, "optB88-vdW": 0.09, "RPBE": 0.27, "range": "0.28 eV, 111% of their mean size (0.28 eV without RPBE)", "signs": "agree"}, "in_rev-vdW-DF2": {"bonded": "I to 3 Ru", "bonded_on_the_clean_face": "I to 3 Ru", "bonds_to_the_slab_Å": {"I1–Ru(s)": [2.74, 2.76, 2.77]}, "bader_charge_e": -0.2, "work_function_eV": {"the_layer_alone": 3.84, "with_it": 4.2}, "wavenumbers_cm-1": "67 70 124", "to_the_nearest_spectators_Å": ["I1–H(l) 3.07", "I1–H(l) 3.28", "I1–H(l) 3.31"], "structure_Å": "I1 0.00 0.00 2.23; Ru(s) -1.35 -0.82 -0.05; Ru(s) -0.04 1.54 -0.04; Ru(s) 1.33 -0.80 -0.05; H(l) -2.21 -2.11 2.52; H(l) 3.01 -1.26 2.52; H(l) 2.62 2.01 2.09"}, "run_times": ["a search for a fragment's layers with the learned potential PET-MAD (120 atoms): 2,572 s on 16 vCPUs (AMD EPYC).", "anneals by molecular dynamics, and relaxations with a learned potential, and not DFT (88 atoms): 100 s on one shared H100.", "relaxations with a learned potential, and not DFT, 2 runs (88 to 89 atoms): 1 to 2 s each on one shared H100.", "rev-vdW-DF2 relaxation of a slab in our DFT code, 9 runs (88 to 89 atoms): 51 to 241 s each on 16 vCPUs (AMD EPYC, Intel Xeon).", "rev-vdW-DF2 single point on a slab in our DFT code, with a search for lower electronic states, 3 runs (88 to 89 atoms): 33 to 791 s each on 16 vCPUs (AMD EPYC, Intel Xeon).", "a search for a fragment's poses with the learned potential PET-MAD (65 atoms): 50 s on 16 vCPUs (AMD EPYC).", "a search for a fragment's poses among spectators with the learned potential PET-MAD (89 atoms): 239 s on 16 vCPUs (AMD EPYC).", "r²SCAN+rVV10 single point on a slab in our DFT code, with a search for lower electronic states, 2 runs (88 to 89 atoms): 124 to 260 s each on 16 vCPUs (AMD EPYC, Intel Xeon).", "optB88-vdW single point on a slab in our DFT code, with a search for lower electronic states, 2 runs (88 to 89 atoms): 43 to 66 s each on 16 vCPUs (AMD EPYC, Intel Xeon).", "RPBE single point on a slab in our DFT code, with a search for lower electronic states, 2 runs (88 to 89 atoms): 36 to 45 s each on 16 vCPUs (AMD EPYC).", "rev-vdW-DF2 force constants of an adsorbate by finite differences in our DFT code (89 atoms): 83 s on 16 vCPUs (AMD EPYC)."]}